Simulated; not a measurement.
{"formula": "LiSmS2", "space_group": "R-3m", "property": "band gap", "method": {"name": "HSE06, without phonons or spin–orbit coupling", "program": "our DFT code", "known_error": "In our tests on six semiconductors with 4f electrons in the core, HSE06's gap was narrower than the measured one, mostly an edge of absorption, by 0.35 eV on average and by up to 0.6."}, "notes": ["Real 4f levels can lie within the gap, and absorb light below it.", "Coordinates of k are in the reciprocal axes of the conventional cell.", "The remaining notes are on the crystal's structure and ground state.", "Sm is calculated as trivalent, with its 4f electrons held in the core, so their moment and levels are left out. Its PAW file is pslibrary's, regenerated with an added f projector that was set by agreement with VASP.", "Sm's empty 4f level may really lie below the conduction band, and narrow the gap."], "caution": "The crystal's structure or ground state is in some doubt; see the notes after the results.", "structure": {"cell": {"a": 3.998, "c": 18.612}, "sites": [["Li", "3a", 0, 0, 0], ["Sm", "3b", 0, 0, 0.5], ["S", "6c", 0, 0, 0.2512]], "relaxed_in": "r²SCAN", "starting_structure": "a calculated one from the Materials Project"}, "values": {"band_gap_eV": 2.69, "gap_type": "indirect", "valence_top_at": "Γ", "conduction_bottom_at": "zone-boundary point k = (0, 0.5, 1)", "least_direct_gap_eV": 3.65, "least_direct_gap_at": "zone-boundary point k = (0, 0.5, 1)"}, "ground_state": {"method": "r²SCAN", "program": "our DFT code", "energy_above_hull_meV_per_atom": 0, "band_gap_eV": 2.17, "magnetic_order_without_4f_moments": "none"}, "notes_on_the_results": {"notes": ["The remaining notes are on the crystal's structure and ground state.", "Only estimates put some other structures of this formula higher, so one may still be lower. They rest partly on a stored DFT result in VASP's r²SCAN, shifted by a fit to the scale of our DFT code's r²SCAN, and partly on a structure that a learned potential relaxed, and DFT didn't."]}, "run_times": {"this_property": ["Our DFT code, HSE06 single point with band energies (4 atoms, 108 k-points, bands at 3 k-points): 23 s on 16 vCPUs (AMD EPYC)."]}}